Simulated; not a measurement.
{"formula": "Y4AsSe3", "space_group": "I4/mmm", "property": "Bader charges", "method": {"name": "r²SCAN, with Bader's analysis of the density", "program": "our DFT code", "known_error": "In our tests on over 100 crystals, our DFT code's and VASP's mean charges of an element differed by 0.01 e in the median, and by about 0.3 e at most, in perchlorates, where our DFT code's match a calculation with all the electrons."}, "notes": ["A Bader charge is not an oxidation state: in a salt it's usually smaller, and in an alloy it also counts how the atoms share the space.", "Our own script averages the atoms' charges, and gives any maximum of the density on a bond between two like atoms of a non-metal or metalloid to those atoms.", "Electrons between the atoms, as in an electride, count as an atom's unless the density has a maximum there."], "structure": {"cell": {"a": 5.771, "c": 11.581}, "sites": [["Y", "4c", 0, 0.5, 0], ["Y", "4e", 0, 0, 0.2417], ["As", "2a", 0, 0, 0], ["Se", "2b", 0, 0, 0.5], ["Se", "4d", 0, 0.5, 0.25]], "relaxed_in": "r²SCAN", "starting_structure": "a calculated one from the Materials Project"}, "values": {"mean_charges_e": {"Y": 1.73, "As": -2.05, "Se": -1.62}, "mean_basin_volumes_Å3": {"Y": 16.0, "As": 33.6, "Se": 31.7}}, "ground_state": {"method": "r²SCAN", "program": "our DFT code", "energy_above_hull_meV_per_atom": 2, "magnetic_order": "none"}, "run_times": {"this_property": ["Our DFT code, r²SCAN single point with Bader charges (8 atoms, 432 k-points): 17 s on 4 vCPUs (AMD EPYC)."]}}